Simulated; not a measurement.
{"formula": "AcBiSnO6", "space_group": "P-31c", "property": "band gap under pressure", "method": {"name": "r²SCAN, from cells of slightly less and more volume with the shape and atoms relaxed, at 0 K", "program": "dft", "known_error": "In our tests of r²SCAN on nine mostly stiff crystals without moments, the gap's dE/d ln V was on average 1.0 eV from the measured one and its dE/dP 7 meV per GPa, though a soft crystal's error per GPa can be many times that."}, "notes": ["The slopes leave out spin–orbit coupling, which can change them.", "The remaining notes are on the crystal's structure and ground state.", "The gap of an oxide of Zn, Cd, In or tetravalent Sn in r²SCAN is often half the real one."], "values": {"gap_slope_with_pressure_meV_per_GPa": 33.2, "gap_slope_with_log_volume_eV": -3.89, "least_direct_gap_slope_with_log_volume_eV": -3.44, "hydrostatic_bulk_modulus_GPa": 117}, "structure": {"cell": {"a": 5.493, "c": 10.813}, "sites": [["Bi", "2c", "1/3", "2/3", 0.25], ["Ac", "2b", 0, 0, 0], ["Sn", "2d", "2/3", "1/3", 0.25], ["O", "12i", 0.0044, 0.3721, 0.6429]], "relaxed_in": "r²SCAN", "starting_structure": "a calculated one from the Alexandria database"}, "ground_state": {"method": "r²SCAN", "program": "dft", "energy_above_hull_meV_per_atom": 0, "band_gap_eV": 2.43, "band_gap_with_spin_orbit_eV": 2.43, "magnetic_order": "none"}, "notes_on_the_results": {"notes": ["With 2% less and more volume (steps of 0.02 in ln V), and the shape and atoms relaxed, the pressure changes by +2.44 and −2.26 GPa, which is a bulk modulus of 117 GPa. Each 1% of volume changes a by 0.21% and c by 0.57%.", "The r²SCAN gap changes by +77 meV when squeezed and by −79 meV when stretched, so dE/d ln V is −3.89 eV and dE/dP is 33.2 meV per GPa.", "The least direct gap changes by +67 meV when squeezed and by −70 meV when stretched, so its dE/d ln V is −3.44 eV and its dE/dP is 29.3 meV per GPa."]}, "run_times": {"this_property": ["r²SCAN relaxation in a fixed cell, 5 runs (18 atoms, 196 k-points): from 17 s (1 step) to 43 s (3 steps) on 16 vCPUs (Intel Xeon), summing to 2.4 min.", "r²SCAN single point with band energies, 3 runs (18 atoms, 48 k-points, bands at 31 k-points): 14 to 15 s each on 4 vCPUs (AMD EPYC), summing to 44 s.", "Together these used 41 vCPU-minutes."]}}